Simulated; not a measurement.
{"formula": "Ta14WIr", "space_group": "Cmmm", "property": "orbital make-up of the electronic states", "method": {"name": "r²SCAN, with Löwdin's projections of the states", "program": "our DFT code", "known_error": "In our tests on 61 crystals, our DFT code and VASP agreed within 0.05 eV on a centre and 1 point on a share nine times in ten, but another choice of orbitals often changes a share by 10 to 60% of itself, and typically moves a centre by 0.1 eV, or by 0.3 for an early metal's d and 0.7 for a metal's p."}, "notes": ["Our DFT code projects the states on free atoms' orbitals, made orthogonal by Löwdin's method, and our own script averages over energy, so counts and shares are approximate.", "A shell's centre is the mean energy of the middle 80% of its filled states, over all its element's atoms, and its marks are the means around their 10% and 90% points. Its count includes its share of the bonds, so a formally empty shell has one too.", "Energies are from the Fermi level, and states are counted down to −12 eV, or −17 for Ta 5d and W 5d. A shell may have gaps between its marks, so its centre is a mean and needn't be a level. Weight in a distant band can pull a mark far out, and the centre too.", "Densities of states are of both spins, and are converged to about 5%, except beside narrow peaks and in dips. Those at the Fermi level are averaged over about 0.1 eV, so beside a steep edge they take in its tail.", "The rest of the states lies in shells that aren't named, such as most elements' outer s, or in no orbital, as between the atoms. Most metals' empty p shells aren't projected on, so their neighbours' counts and shares take in part of that weight.", "These states are calculated without spin–orbit coupling, which would split Ir 5d, Ta 5d and W 5d."], "structure": {"cell": {"a": 6.515, "b": 9.294, "c": 9.27}, "sites": [["Ta", "2a", 0, 0, 0], ["Ta", "2b", 0.5, 0, 0], ["Ta", "4e", 0.25, 0.25, 0], ["Ta", "4f", 0.25, 0.25, 0.5], ["Ta", "8n", 0, 0.2505, 0.249], ["Ta", "8o", 0.2518, 0, 0.2577], ["W", "2c", 0.5, 0, 0.5], ["Ir", "2d", 0, 0, 0.5]], "relaxed_in": "r²SCAN", "starting_structure": "a calculated one from the Alexandria database"}, "values": {"filled_shells": {"Ta 5d": {"electrons_per_atom": 4.0, "centre_eV": -1.9, "lower_mark_eV": -4.2, "upper_mark_eV": -0.4}, "W 5d": {"electrons_per_atom": 5.1, "centre_eV": -2.05, "lower_mark_eV": -4.3, "upper_mark_eV": -0.6}, "Ir 5d": {"electrons_per_atom": 7.8, "centre_eV": -3.68, "lower_mark_eV": -4.9, "upper_mark_eV": -1.8}}, "states_at_the_fermi_level_per_eV_per_atom": 0.88, "mean_states_per_eV_per_atom_in_ranges_from_the_fermi_level": {"−1.5 to 0 eV": 1.29, "−0.3 to 0 eV": 1.07, "0 to 0.3 eV": 0.82, "0 to 1.5 eV": 0.6}, "shares_at_the_fermi_level_percent": {"Ta 5d": 79, "W 5d": 4, "Ir 5d": 2, "the rest": 16}, "states_at_the_fermi_level_per_eV_per_atom_of_its_element": {"Ta 5d": 0.79, "W 5d": 0.5, "Ir 5d": 0.28}}, "ground_state": {"method": "r²SCAN", "program": "our DFT code", "energy_above_hull_meV_per_atom": 23, "magnetic_order": "none"}, "notes_on_the_results": {"notes": ["Within 1.5 eV of the Fermi level the density of states, per eV and atom and averaged over about 0.1 eV, is highest (1.46) at −0.55 eV. It stays above half of that from −2.03 to +0.33 eV, which reaches beyond those 1.5 eV. Within 1.5 eV of the Fermi level it is lowest (0.40) at +0.65 eV."]}, "run_times": {"this_property": ["Our DFT code, r²SCAN single point with density of states (16 atoms, 196 k-points, 1,008-point k-mesh for the density of states): 67 s on 16 vCPUs (Intel Xeon)."]}}